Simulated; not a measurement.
{"formula": "Cs2Rb3KCl6", "space_group": "C2/m", "property": "Bader charges", "method": {"name": "r²SCAN+rVV10, with Bader's analysis of the density", "program": "our DFT code", "known_error": "In our tests on over 100 crystals, our DFT code's and VASP's mean charges of an element differed by 0.01 e in the median, and by about 0.3 e at most, in perchlorates, where our DFT code's match a calculation with all the electrons."}, "notes": ["A Bader charge is not an oxidation state: in a salt it's usually smaller, and in an alloy it also counts how the atoms share the space.", "Our own script averages the atoms' charges, and gives any maximum of the density on a bond between two like atoms of a non-metal or metalloid to those atoms.", "The remaining notes are on the crystal's structure and ground state.", "The gap of a halide in r²SCAN+rVV10 is typically 25 to 35% too narrow, by our tests."], "structure": {"cell": {"a": 20.433, "b": 4.674, "c": 9.422, "beta": 103.32}, "sites": [["Cs", "4i", 0.3344, 0, 0.1663], ["Rb", "2a", 0, 0, 0], ["Rb", "4i", 0.3322, 0, 0.6613], ["K", "2c", 0, 0, 0.5], ["Cl", "4i", 0.1622, 0, 0.572], ["Cl", "4i", 0.1625, 0, 0.0965], ["Cl", "4i", 0.4957, 0, 0.7378]], "relaxed_in": "r²SCAN+rVV10", "starting_structure": "a calculated one from the Alexandria database"}, "values": {"mean_charges_e": {"Cs": 0.84, "Rb": 0.85, "K": 0.87, "Cl": -0.85}, "mean_basin_volumes_Å3": {"Cs": 38.7, "Rb": 29.1, "K": 23.3, "Cl": 39.9}}, "ground_state": {"method": "r²SCAN+rVV10", "program": "our DFT code", "energy_above_hull_meV_per_atom": 28, "magnetic_order": "none"}, "notes_on_the_results": {"notes": ["The basins leave out 2% of the cell, where the density is under 0.001 electrons per bohr³."]}, "run_times": {"this_property": ["Our DFT code, r²SCAN+rVV10 single point with Bader charges (12 atoms, 96 k-points): 11 s on 16 vCPUs (Intel Xeon)."]}}